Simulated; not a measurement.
{"material": "amorphous Si₂Tb₂O₇ on InP", "family": "amorphous insulators on silicon, germanium and other cubic channels", "design": {"channel": "InP", "host": "Si", "guest": "Tb", "share": 0.5, "nitrogen": 0}, "what": "one cell of amorphous Si₂Tb₂O₇", "formula": "Tb20O70Si20", "method": "Quenched from the melt with the learned potential PET-MAD, which also gave the vibrations, and relaxed with its cell in r²SCAN (our DFT code). The gap with vibrations is from one snapshot, so its difference from the gap at rest is noisy. A gap is at Γ. It passes over one filled level for every 20 anions, and up to as many empty ones that are spread over fewer than ten atoms. The optical permittivity is from r²SCAN in VASP.", "check_against_measurements": {"summary": "This method failed its check, against internal photoemission from one group on 12 channels and photoemission from seven groups on silicon. Between channels, a change in the insulator's conduction edge over the channel's valence edge was 0.68 eV off (root mean square), where 0.5 was allowed and predicting no change gives 0.70. A change of insulator was 0.69 eV off for electrons, against 0.64, and 0.87 for holes, against 0.92. Without silica, both were about twice as far off as predicting no change. Against internal photoemission, the conduction edges of insulators other than silica lay 0.5 eV too low on silicon, on average, and 0.5 eV too high on germanium. Barriers for holes were 0.7 eV too high on average, and Al₂O₃'s and HfO₂'s on silicon 0.9 to 2.3 eV too high. Nine of the alloy channels weren't compared, SiGe among them. The channel's gap, which the barrier for electrons subtracts, is unchecked, as are the density, the permittivity and the bonds.", "properties": {}}, "known_limit": "Where our DFT code holds a lanthanide's 4f shell in the core, it uses pslibrary's PAW files with an added f projector. That projector was set by agreement with VASP, so a repeat in VASP isn't wholly independent.", "caveats": ["The learned potential treated Tb as Y. DFT has Tb with its 4f shell in the core, so the edges leave out any 4f levels.", "By our own rule, a cell is partly crystallised if its cations' strongest Bragg peak is over half a perfect crystal's. Glassy ones have 0.15 to 0.4 of it, and some lie between.", "The hybrid's gaps of these glasses can miss those of real films by about 2 eV either way. Silica's is 9.9 eV against a measured 8.9 (Afanas'ev and Stesmans, 2000)."], "quench_ps": 14.1, "partly_crystallised": false, "density_g_cm3": 5.414, "optical_permittivity_zz": 2.988, "gap_ev": {"r2scan": 5.003, "hse06": 6.073, "dielectric_dependent_pbe0": 7.624, "dielectric_dependent_pbe0_with_vibrations": 7.367}, "cations": {"Si": {"anions_around": 4.0, "median_bond_angstrom": 1.626}, "Tb": {"anions_around": 7.0, "median_bond_angstrom": 2.344}}, "largest_force_left_ev_angstrom": 0.046, "structure_from_learned_potential": {"lattice_angstrom": [[11.503, 0.0, 0.0], [0.0, 11.503, 0.0], [0.0, 0.0, 11.503]], "sites_fractional": [["O", 0.2706, 0.6845, 0.8973], ["Tb", 0.3612, 0.8419, 0.2993], ["O", 0.394, 0.9101, 0.9196], ["O", 0.218, 0.3538, 0.6524], ["O", 0.4907, 0.2184, 0.4555], ["Tb", 0.1209, 0.3772, 0.9822], ["Tb", 0.5966, 0.2682, 0.0886], ["Tb", 0.9616, 0.9916, 0.7628], ["Tb", 0.4571, 0.1118, 0.6266], ["O", 0.3225, 0.4486, 0.2718], ["Si", 0.9814, 0.6499, 0.9205], ["O", 0.6551, 0.4478, 0.9781], ["O", 0.7575, 0.337, 0.1697], ["O", 0.8089, 0.8615, 0.7151], ["O", 0.095, 0.0053, 0.5874], ["O", 0.24, 0.5609, 0.6134], ["Si", 0.3173, 0.4514, 0.6646], ["O", 0.2645, 0.2493, 0.9733], ["O", 0.5471, 0.7817, 0.326], ["O", 0.0208, 0.5391, 0.9985], ["Si", 0.8619, 0.6028, 0.3392], ["Si", 0.4487, 0.1418, 0.3428], ["Si", 0.8716, 0.4208, 0.5082], ["O", 0.1863, 0.819, 0.2035], ["O", 0.8085, 0.0559, 0.2764], ["O", 0.4544, 0.9279, 0.149], ["O", 0.7669, 0.8389, 0.2902], ["Si", 0.3882, 0.2073, 0.916], ["O", 0.3427, 0.4764, 0.8023], ["O", 0.7323, 0.1367, 0.0292], ["Tb", 0.2688, 0.8544, 0.7938], ["Si", 0.5953, 0.6681, 0.3876], ["O", 0.9017, 0.171, 0.7969], ["O", 0.8377, 0.6549, 0.9258], ["O", 0.2673, 0.4992, 0.0146], ["Tb", 0.8765, 0.1901, 0.1542], ["O", 0.2816, 0.1255, 0.5338], ["Si", 0.5444, 0.6985, 0.6593], ["O", 0.0197, 0.3737, 0.8089], ["O", 0.8872, 0.0683, 0.5821], ["Si", 0.8725, 0.9308, 0.2947], ["O", 0.1813, 0.7724, 0.6296], ["O", 0.7223, 0.613, 0.3672], ["O", 0.6461, 0.0329, 0.6399], ["Tb", 0.5655, 0.3799, 0.4882], ["Si", 0.2824, 0.6943, 0.5768], ["Si", 0.9897, 0.0419, 0.491], ["Si", 0.7475, 0.0055, 0.9756], ["O", 0.0321, 0.1435, 0.4075], ["O", 0.3339, 0.947, 0.6359], ["O", 0.9157, 0.3163, 0.9896], ["Tb", 0.8093, 0.6645, 0.7257], ["O", 0.6941, 0.9178, 0.072], ["Si", 0.6809, 0.9275, 0.7262], ["Tb", 0.8253, 0.4798, 0.0702], ["O", 0.8831, 0.9686, 0.952], ["O", 0.8767, 0.6126, 0.199], ["O", 0.3201, 0.1834, 0.3073], ["O", 0.6643, 0.6398, 0.0904], ["O", 0.1334, 0.5874, 0.2544], ["O", 0.4874, 0.3083, 0.9262], ["O", 0.6776, 0.9907, 0.8532], ["O", 0.8906, 0.4673, 0.377], ["Tb", 0.1907, 0.6681, 0.0946], ["Si", 0.2368, 0.9914, 0.5424], ["O", 0.5081, 0.4741, 0.1453], ["O", 0.9767, 0.342, 0.5609], ["O", 0.5479, 0.1632, 0.2416], ["O", 0.9514, 0.8883, 0.1867], ["O", 0.5867, 0.274, 0.6615], ["Tb", 0.1544, 0.259, 0.4909], ["O", 0.2563, 0.0108, 0.0757], ["Si", 0.9012, 0.3032, 0.8476], ["Tb", 0.8122, 0.7705, 0.1004], ["O", 0.4446, 0.1172, 0.0161], ["O", 0.0316, 0.757, 0.9957], ["Tb", 0.6173, 0.96, 0.2508], ["O", 0.5087, 0.5529, 0.3579], ["O", 0.3812, 0.1571, 0.7884], ["O", 0.7806, 0.354, 0.7911], ["O", 0.8722, 0.5316, 0.6013], ["Tb", 0.0749, 0.9462, 0.0478], ["O", 0.1145, 0.9456, 0.8536], ["O", 0.0471, 0.127, 0.1107], ["Si", 0.4218, 0.5416, 0.2407], ["O", 0.9586, 0.9271, 0.4103], ["Tb", 0.7638, 0.2021, 0.6491], ["O", 0.478, 0.5834, 0.9431], ["O", 0.2234, 0.9242, 0.4205], ["O", 0.4029, 0.703, 0.6598], ["O", 0.5883, 0.821, 0.714], ["O", 0.6194, 0.5989, 0.7297], ["Tb", 0.2209, 0.1806, 0.1535], ["Si", 0.3904, 0.9822, 0.0366], ["Tb", 0.1062, 0.767, 0.3695], ["Si", 0.1781, 0.4563, 0.2791], ["O", 0.5909, 0.6826, 0.5285], ["Si", 0.5746, 0.5482, 0.0409], ["O", 0.4436, 0.4471, 0.6109], ["O", 1.0, 0.6379, 0.7807], ["O", 0.1484, 0.4198, 0.4091], ["O", 0.9439, 0.6873, 0.4115], ["O", 0.7523, 0.3463, 0.5132], ["Tb", 0.0582, 0.4879, 0.6624], ["Si", 0.3397, 0.5645, 0.914], ["O", 0.4653, 0.0052, 0.3779], ["O", 0.1311, 0.3624, 0.1795], ["Tb", 0.5806, 0.4105, 0.7939], ["O", 0.3737, 0.6617, 0.1906], ["O", 0.295, 0.7039, 0.4386]]}, "structure_after_r2scan": {"lattice_angstrom": [[11.521, 0.012, -0.569], [0.012, 11.809, 0.15], [-0.569, 0.15, 10.986]], "sites_fractional": [["O", 0.2676, 0.6849, 0.883], ["Tb", 0.3567, 0.8579, 0.277], ["O", 0.3793, 0.9313, 0.8849], ["O", 0.1914, 0.377, 0.6718], ["O", 0.5239, 0.1856, 0.4737], ["Tb", 0.1304, 0.3706, 0.9793], ["Tb", 0.6091, 0.2588, 0.1108], ["Tb", 0.9386, 0.9992, 0.7726], ["Tb", 0.4389, 0.1117, 0.641], ["O", 0.3496, 0.4678, 0.3151], ["Si", 0.9732, 0.6392, 0.9147], ["O", 0.6498, 0.4427, 0.0021], ["O", 0.7813, 0.3221, 0.1828], ["O", 0.8005, 0.8581, 0.708], ["O", 0.0904, 0.0357, 0.5724], ["O", 0.2489, 0.5615, 0.5812], ["Si", 0.307, 0.449, 0.6544], ["O", 0.2682, 0.2371, 0.9966], ["O", 0.5544, 0.8076, 0.3409], ["O", 0.0309, 0.5366, 0.0022], ["Si", 0.8621, 0.6043, 0.3609], ["Si", 0.4999, 0.1456, 0.3328], ["Si", 0.8236, 0.4166, 0.5115], ["O", 0.1876, 0.8068, 0.1868], ["O", 0.8261, 0.0298, 0.244], ["O", 0.4677, 0.8981, 0.1183], ["O", 0.7787, 0.8231, 0.2698], ["Si", 0.382, 0.2093, 0.9249], ["O", 0.3658, 0.4935, 0.7867], ["O", 0.7328, 0.1357, 0.0333], ["Tb", 0.2411, 0.8534, 0.774], ["Si", 0.6102, 0.6987, 0.4137], ["O", 0.902, 0.1841, 0.7901], ["O", 0.8311, 0.6313, 0.918], ["O", 0.2736, 0.4965, 0.9987], ["Tb", 0.9073, 0.1809, 0.1746], ["O", 0.2645, 0.1423, 0.4915], ["Si", 0.5405, 0.7066, 0.6851], ["O", 0.0043, 0.3907, 0.8017], ["O", 0.8677, 0.0675, 0.5769], ["Si", 0.8835, 0.9116, 0.2878], ["O", 0.1732, 0.7615, 0.5933], ["O", 0.7429, 0.6603, 0.4065], ["O", 0.6098, 0.0058, 0.6216], ["Tb", 0.5104, 0.3713, 0.438], ["Si", 0.2864, 0.6945, 0.5603], ["Si", 0.963, 0.0478, 0.4835], ["Si", 0.7609, 0.0171, 0.9736], ["O", 0.9848, 0.1527, 0.3915], ["O", 0.3101, 0.9603, 0.6206], ["O", 0.9299, 0.314, 0.9966], ["Tb", 0.7866, 0.6628, 0.7104], ["O", 0.7039, 0.9081, 0.0363], ["Si", 0.675, 0.9209, 0.7214], ["Tb", 0.8351, 0.4694, 0.088], ["O", 0.9, 0.9914, 0.9742], ["O", 0.8887, 0.6167, 0.2188], ["O", 0.4545, 0.2649, 0.2621], ["O", 0.6793, 0.6357, 0.1005], ["O", 0.1484, 0.5704, 0.2599], ["O", 0.4801, 0.3076, 0.9442], ["O", 0.7165, 0.0173, 0.8255], ["O", 0.8318, 0.4693, 0.3748], ["Tb", 0.1881, 0.6529, 0.0869], ["Si", 0.2195, 0.0119, 0.5116], ["O", 0.5187, 0.492, 0.1742], ["O", 0.9447, 0.3496, 0.5522], ["O", 0.616, 0.1186, 0.2684], ["O", 0.9768, 0.8577, 0.2068], ["O", 0.5713, 0.2342, 0.7169], ["Tb", 0.1121, 0.2556, 0.5278], ["O", 0.2737, 0.9996, 0.0843], ["Si", 0.8982, 0.3117, 0.8447], ["Tb", 0.8239, 0.7576, 0.0842], ["O", 0.4527, 0.1078, 0.0161], ["O", 0.0137, 0.7501, 0.992], ["Tb", 0.6333, 0.9404, 0.2165], ["O", 0.5264, 0.5853, 0.3821], ["O", 0.3466, 0.1766, 0.7875], ["O", 0.7672, 0.3544, 0.797], ["O", 0.8356, 0.5219, 0.6058], ["Tb", 0.087, 0.9405, 0.0607], ["O", 0.1019, 0.9375, 0.8536], ["O", 0.08, 0.1135, 0.1423], ["Si", 0.4341, 0.5635, 0.2575], ["O", 0.9499, 0.9199, 0.4256], ["Tb", 0.7291, 0.1909, 0.6503], ["O", 0.4782, 0.5958, 0.9578], ["O", 0.1998, 0.9376, 0.3914], ["O", 0.4008, 0.7157, 0.6599], ["O", 0.5934, 0.8145, 0.7629], ["O", 0.6019, 0.5914, 0.7415], ["Tb", 0.2574, 0.1644, 0.1867], ["Si", 0.3933, 0.9782, 0.0186], ["Tb", 0.1057, 0.7634, 0.3638], ["Si", 0.2017, 0.4459, 0.2938], ["O", 0.6085, 0.7202, 0.5606], ["Si", 0.5804, 0.5486, 0.0573], ["O", 0.4177, 0.3979, 0.5964], ["O", 0.9883, 0.6426, 0.7698], ["O", 0.1652, 0.3889, 0.4174], ["O", 0.9764, 0.6402, 0.4502], ["O", 0.7029, 0.3472, 0.5167], ["Tb", 0.0378, 0.5139, 0.6365], ["Si", 0.3444, 0.5703, 0.9056], ["O", 0.4038, 0.0484, 0.3089], ["O", 0.1739, 0.3534, 0.1862], ["Tb", 0.5738, 0.3971, 0.8012], ["O", 0.3739, 0.6691, 0.1877], ["O", 0.3063, 0.7231, 0.4217]]}, "run_times": ["r²SCAN and HSE06 on the channel's crystal in our DFT code (8 atoms): 28 s on 16 vCPUs (AMD EPYC).", "melt, quench and vibrations of the glass with PET-MAD, 6 runs (110 atoms): 1,655 to 3,302 s each on 4 vCPUs (AMD EPYC).", "r²SCAN relaxation of the glass in our DFT code, 6 runs (110 atoms): 213 to 869 s each on 16 vCPUs (AMD EPYC, Intel Xeon).", "levels of the glass in our DFT code, once with HSE06 and twice with dielectric-dependent PBE0, 6 runs (110 atoms): 219 to 631 s each on 16 vCPUs (AMD EPYC, Intel Xeon).", "melt and quench of the insulator on the channel with PET-MAD, 10 runs (243 atoms): 1,167 to 7,077 s each on 16 vCPUs (AMD EPYC).", "r²SCAN relaxation of the stack in our DFT code, 10 runs (243 atoms): 232 to 1,166 s each on 16 vCPUs (Intel Xeon)."]}